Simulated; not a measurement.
{"step": "ZnI2* → ZnI* + I*", "face": "Mo(110)", "about": "Part of a network of reactions for the thermal atomic layer deposition of Mo on itself. The slab was cut from the crystal at rev-vdW-DF2's lattice (a = 3.149 Å), and is 6.7 Å thick, with its lowest 50% of atoms held. In rev-vdW-DF2's tests of this slab with Cl, CO and an adatom, a finer k-mesh than the energies' moved an energy of adsorption by up to 0.03 eV (1.5%), a wider cell (where the site was the same) by 0.02 eV (0.8%), and more held layers by 0.02 eV (0.9%), where the percentages are of those energies' mean size. ", "method": "Plane-wave PAW DFT in our DFT code. rev-vdW-DF2 made the structures and vibrations, from starts that learned potentials proposed, and r²SCAN+rVV10, optB88-vdW and RPBE are single points on those structures. optB88-vdW is close kin to rev-vdW-DF2, so their agreement shows little, and RPBE has no dispersion, so it binds large fragments too weakly. A star marks what is adsorbed. Each fragment is alone in its cell on a clean face, where a film that grows is crowded and rough. Energies are electronic, with no zero-point energy unless they say so. The slab is Mo64, with its lowest 32 atoms held, in a cell of 1.12 nm² by 27.5 Å, with a dipole correction. Its k-mesh is 2×2 shifted for structures and 3×3 for energies, which are extrapolated from a Gaussian smearing of 0.2 eV. Each energy had a search for lower electronic states. rev-vdW-DF2's also tested for a magnet, and the other methods have spin only where it found one. Wavenumbers are with the slab held still, so by the reduced mass the stretch of a bond to one of its atoms is too low, by up to about half where that atom is much the lighter. Reactants and products are each at their lowest found, and apart, from runs that aren't among those timed here. Free molecules and solids were relaxed in rev-vdW-DF2 too, in cells and meshes of their own, and each method has one cutoff for them and the slab. Atoms count as bonded within 1.22 times the sum of their covalent radii plus 0.1 Å, and hollows of different stacking aren't told apart.", "search": "The learned potential PET-MAD began 18 scans and 40 guesses with the bonds half made, and refined the lowest, which it also tried at 24 other places. Another learned potential climbed from 32 copies of the lowest tops. A second search began from a low pose of ZnI2* that DFT had relaxed, and DFT also tried pulling that apart. DFT tried 2 of the lowest paths, and a lower one may exist. Moves between sites and conformers are taken to be faster than the step. One calculator jumped between all these structures, which is the likely cause of any warning on its trajectory's energy.", "known_errors": ["Against 15 barriers of small molecules on Ru, Rh, Ir and NiAl, derived from measurements (three are those of functionals that match molecular beams, one of them RPBE), the mean absolute error was 0.41 eV (46% of the mean size) in rev-vdW-DF2, 0.50 (55%) in r²SCAN+rVV10, 0.35 (39%) in optB88-vdW and 0.16 (18%) in RPBE. On average rev-vdW-DF2 put the 7 from the gas 0.56 eV (77%) too low, the 5 splittings on the surface 0.29 eV (31%) too low and the 3 recombinations 0.28 eV (22%) too high. In rev-vdW-DF2, 29 differences between them of over 0.2 eV (0.87 on average) were 58% off, and 86% had the right sign. So rev-vdW-DF2 missed our pass mark (0.2 eV and 25%, with differences under 50% off and 85% right in sign). RPBE met it. Trends between faces are barely tested. No measured case had a halogen, a precursor or a large ligand, or was on Mo or a silicide.", "In all 26 whole reactions that were checked against tabulated enthalpies (of metal halides, carbonyls and RuO₄), all four methods put the way from the gaseous precursor to the film too far uphill, by a mean 1.6 to 1.9 eV a molecule (47% to 57% of the mean size). Their spread doesn't show this error, and how it's shared among the steps is unknown.", "A random 162 steps were searched again on PET-MAD alone, about three times as hard and from another seed. In rev-vdW-DF2 its top was over 0.1 eV lower (about 14% of a typical barrier) in 24, and that much higher in 11. Only 10 of the lower ones were converged saddles that lead to the products, and those were at most 0.5 eV lower.", "As a test of the program alone, VASP made r²SCAN+rVV10 single points on the same structures for 1099 steps of smaller fragments without spin. Its barriers differed from our DFT code's by a mean 0.004 eV (0.6% of their mean size), and by at most 0.03."], "outcome": "The top is a saddle that was converged on DFT's forces, with a negative curvature along its mode. DFT relaxations from its two sides gave the structures before and after it. Those could stop at 0.05 eV/Å, so either may be a shelf and no true minimum. The Zn–I distance is already 3.30 Å in the minimum before this saddle, as such a bond is stretched in the reactant too.", "top_above_the_reactants_eV": {"rev-vdW-DF2": 0.03, "r²SCAN+rVV10": 0.04, "optB88-vdW": 0.02, "RPBE": 0.03, "range": "0.02 eV, of values near zero (0.02 eV without RPBE)"}, "top_above_the_free_molecule_eV": {"rev-vdW-DF2": -3.72, "r²SCAN+rVV10": -3.95, "optB88-vdW": -3.65, "RPBE": -2.26, "range": "1.69 eV, 50% of their mean size (0.30 eV without RPBE)", "signs": "agree"}, "reaction_energy_eV": {"rev-vdW-DF2": -0.41, "r²SCAN+rVV10": -0.41, "optB88-vdW": -0.41, "RPBE": -0.46, "range": "0.05 eV, 12% of their mean size (0.00 eV without RPBE)", "signs": "agree"}, "rates": {"about": "By transition-state theory, at kT/h over the highest in free energy of the top and the two sides, with no tunnelling, diffusion or count of equivalent paths. Where two fragments meet, a constant is per site, and is to be multiplied by both coverages. The adsorbate's atoms vibrate harmonically on a rigid slab, with imaginary modes and those under 50 cm⁻¹ raised to that, which understates the entropy of what is loosely bound.", "°C": [200, 300, 400], "forward": {"rev-vdW-DF2_zero_point_change_to_the_top_eV": 0.0, "rev-vdW-DF2_prefactor_over_the_top_at_300_°C_per_s": "1.3e+12", "log10_rate_constant_per_s": {"rev-vdW-DF2": [11.8, 11.9, 11.9], "r²SCAN+rVV10": [11.8, 11.8, 11.9], "optB88-vdW": [11.9, 11.9, 12.0], "RPBE": [11.8, 11.9, 11.9], "range": [0.1, 0.1, 0.1], "range_without_RPBE": [0.1, 0.1, 0.1]}}, "backward": {"rev-vdW-DF2_zero_point_change_to_the_top_eV": 0.0, "rev-vdW-DF2_prefactor_over_the_top_at_300_°C_per_s": "1.6e+12", "log10_rate_constant_per_s": {"rev-vdW-DF2": [7.6, 8.4, 9.0], "r²SCAN+rVV10": [7.5, 8.3, 8.9], "optB88-vdW": [7.6, 8.4, 9.0], "RPBE": [7.1, 8.0, 8.6], "range": [0.5, 0.4, 0.4], "range_without_RPBE": [0.1, 0.1, 0.1]}}, "from_the_gas": {"about": "Of an ideal gas that is trapped at every collision, and then either leaves or takes this step, on 15 sites a nm².", "collisions_per_site_and_s_at_10_Pa": [4500.0, 4100.0, 3800.0], "log10_chance_per_collision": {"rev-vdW-DF2": [0.0, 0.0, 0.0], "r²SCAN+rVV10": [0.0, 0.0, 0.0], "optB88-vdW": [0.0, 0.0, 0.0], "RPBE": [0.0, 0.0, 0.0], "range": [0.0, 0.0, 0.0], "range_without_RPBE": [0.0, 0.0, 0.0]}}}, "in_rev-vdW-DF2": {"apart": {"ZnI2*": "Zn to 3 Mo; I to 3 Mo (×2)", "ZnI*": "Zn to 3 Mo; I to 3 Mo", "I*": "I to 3 Mo"}, "along_the_path": {"before": {"eV_against_the_top_on_the_structures_mesh": -0.05, "parting_Zn1–I2_Å": 3.3, "bonded": "Zn to 3 Mo; I to 3 Mo (×2)"}, "top": {"eV_against_the_top_on_the_structures_mesh": 0.0, "parting_Zn1–I2_Å": 3.62, "bonded": "Zn to 3 Mo; I to 4 Mo; I to 3 Mo"}, "after": {"eV_against_the_top_on_the_structures_mesh": -0.18, "parting_Zn1–I2_Å": 4.27, "bonded": "Zn to 3 Mo; I to 3 Mo (×2)"}}, "at_the_top": {"bonds_to_the_slab_Å": {"Zn1–Mo(s)": [2.58, 2.78, 2.94], "I2–Mo(s)": [2.74, 2.91, 3.18, 3.19], "I3–Mo(s)": [2.78, 2.87, 3.06]}, "bader_charge_e": -0.78, "bader_charges_e": {"Zn1": 0.01, "I2": -0.4, "I3": -0.4}, "work_function_eV": {"clean": 4.84, "with_it": 4.26}, "d_band_centre_of_the_bonded_atoms_when_clean_eV": -0.21, "largest_move_of_a_slab_atom_Å": 0.09, "wavenumbers_cm-1": "36i 34 37 65 72 85 116 123 149", "structure_Å": "Zn1 0.00 0.00 2.23; I2 1.68 -3.20 2.32; I3 3.29 0.22 2.38; Mo(s) -0.06 -1.76 0.07; Mo(s) -0.99 0.88 0.01; Mo(s) 1.76 0.91 0.06; Mo(s) 0.84 -4.35 -0.03; Mo(s) 3.65 -4.32 0.06; Mo(s) 2.76 -1.71 0.06; Mo(s) 4.58 0.85 0.00"}}, "notes": ["No barrier was sought between the gas and its adsorbed state."], "doubts": ["Some of these results are doubtful; see the notes after them."], "notes_on_the_results": {"doubts": ["ZnI* is 0.94 eV higher in rev-vdW-DF2 in the lowest pose found with no bond past the usual limit."]}, "run_times": ["a search for a fragment's poses with the learned potential PET-MAD (67 atoms): 261 s on 16 vCPUs (AMD EPYC).", "a search for a step's saddles with the learned potential PET-MAD, 2 runs (67 atoms): 381 to 694 s each on 16 vCPUs (AMD EPYC, Intel Xeon).", "rev-vdW-DF2 search for a saddle and its ends in our DFT code, with the learned potential PET-MAD choosing the steps, 3 runs (67 atoms): 586 to 4,083 s each on 16 vCPUs (AMD EPYC, Intel Xeon).", "rev-vdW-DF2 relaxation of a slab in our DFT code (64 atoms): 29 s on 16 vCPUs (AMD EPYC).", "rev-vdW-DF2 single point on a slab in our DFT code, with a search for lower electronic states, 3 runs (64 to 67 atoms): 26 to 733 s each on 16 vCPUs (AMD EPYC, Intel Xeon).", "r²SCAN+rVV10 single point on a slab in our DFT code, with a search for lower electronic states, 2 runs (64 to 67 atoms): 130 to 222 s each on 16 vCPUs (AMD EPYC).", "optB88-vdW single point on a slab in our DFT code, with a search for lower electronic states, 2 runs (64 to 67 atoms): 62 to 87 s each on 16 vCPUs (AMD EPYC).", "RPBE single point on a slab in our DFT code, with a search for lower electronic states, 2 runs (64 to 67 atoms): 35 to 71 s each on 16 vCPUs (AMD EPYC, Intel Xeon).", "searches for saddles and their ends with a learned potential, and not DFT (67 atoms): 62 s on one shared H100.", "rev-vdW-DF2 force constants of an adsorbate by finite differences in our DFT code (67 atoms): 846 s on 16 vCPUs (Intel Xeon)."]}